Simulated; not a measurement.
{"formula": "Zr2Ta4C3As3", "space_group": "C2/c", "property": "plasma frequency and Fermi velocity", "method": {"name": "r²SCAN", "program": "The DFT code and BoltzTraP2 26.3.1", "known_error": "In our tests on 28 metals, its plasma frequencies missed the measured ones by 13% in the median and were mostly too high, most of all in the magnets Fe and FeSn, at 1.7 and 2.6 times the measured."}, "notes": ["BoltzTraP2 interpolated the bands from 3427 irreducible k-points. The sums over the Fermi surface are at 300 K, without spin–orbit coupling. The plasma frequency is Drude's, unscreened. All electrons are taken to have one mean free path λ, which isn't calculated. Correlations that make electrons heavier are left out."], "values": {"plasma_frequency_eV": 3.33, "rms_fermi_velocity_1e5_m_per_s": 5.41, "resistivity_times_mean_free_path_1e-16_ohm_m2": 25.1, "lowest_plasma_frequency_eV": 3.09, "highest_plasma_frequency_eV": 3.46, "resistivity_times_mean_free_path_along_best_axis_1e-16_ohm_m2": 23.2, "resistivity_times_mean_free_path_along_worst_axis_1e-16_ohm_m2": 29.4}, "structure": {"cell": {"a": 10.108, "b": 5.84, "c": 12.517, "beta": 105.61}, "sites": [["Zr", "8f", 0.0475, 0.0817, 0.8973], ["Ta", "8f", 0.1142, 0.4137, 0.0925], ["Ta", "8f", 0.2206, 0.4186, 0.4076], ["C", "4c", 0.25, 0.25, 0], ["C", "8f", 0.0852, 0.2557, 0.4999], ["As", "4e", 0, 0.5701, 0.25], ["As", "8f", 0.1737, 0.0905, 0.2505]], "relaxed_in": "r²SCAN", "starting_structure": "a calculated one from the Open Quantum Materials Database"}, "ground_state": {"method": "r²SCAN", "program": "dft", "energy_above_hull_meV_per_atom": 38, "magnetic_order": "none"}, "notes_on_the_results": {"notes": ["The plasma frequency is 3.46 eV along b, 3.41 at 5° from a and 3.09 at 5° from the normal to the ab plane, with a root mean square of 3.33. On their own k-mesh, these sums have 0.21 states per eV and atom at the Fermi level.", "The resistivity times λ is 23.2 × 10⁻¹⁶ Ω m² at 8° from a, 23.4 along b and 29.4 at 8° from the normal to the ab plane, with a harmonic mean of 25.1."]}, "run_times": {"this_property": ["r²SCAN single point with band energies, 13 runs (24 atoms, 144 k-points): from 35 s (bands at 72 k-points) to 2.5 min (bands at 857 k-points) on 16 vCPUs, summing to 21 min.", "BoltzTraP2, band interpolation and Boltzmann transport, 4 runs (24 atoms, 10 bands): from 4 s (72 irreducible k-points) to 9 s (1,145 irreducible k-points) on 4 vCPUs (AMD EPYC), summing to 22 s.", "BoltzTraP2, band interpolation and Boltzmann transport (24 atoms, 10 bands, 3,427 irreducible k-points): 24 s on 32 vCPUs (AMD EPYC).", "Together these used 5.9 vCPU-hours."]}}